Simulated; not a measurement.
{"formula": "Zr3Ni6Zn2", "space_group": "Im-3m", "property": "electric field gradients and quadrupole couplings", "method": {"name": "r²SCAN", "program": "our DFT code", "known_error": "In our tests on 74 crystals, 83 quadrupole couplings of various elements lay typically 10% from the measured ones, and within 25% four times in five, though small ones can be far off."}, "notes": ["The gradients are for atoms at rest. Vzz is the tensor's principal value of largest size. A coupling is the size of eQVzz/h, for the isotope's tabulated quadrupole moment Q (Stone, IAEA, INDC(NDS)-0833, 2021).", "The gradient at Ni is less sure than the known error says. In our repeats of gradients over 0.3 × 10²¹ V/m² that passed our other checks, our DFT code's and VASP's sizes differed by over a quarter at 17 of 48 sites of Ni and 12 of 44 of Ir, against 4% of all others."], "caution": "Some of these results are doubtful; see the notes after them.", "structure": {"cell": {"a": 8.518}, "sites": [["Zr", "12e", 0.2815, 0, 0], ["Ni", "24h", 0, 0.3451, 0.3451], ["Zn", "8c", 0.25, 0.25, 0.25]], "relaxed_in": "r²SCAN", "starting_structure": "a calculated one from the Alexandria database"}, "values": {"sites": {"Zr": {"Vzz_1e21_V_per_m2": 0.76, "asymmetry": 0.0, "isotope": "91Zr", "quadrupole_coupling_size_MHz": 3.24, "highest_NQR_line_MHz": 0.973}, "Ni": {"Vzz_1e21_V_per_m2": -1.64, "asymmetry": 0.63, "isotope": "61Ni", "quadrupole_coupling_size_MHz": 6.41, "highest_NQR_line_MHz": 3.41}, "Zn": {"Vzz_1e21_V_per_m2": 2.16, "asymmetry": 0.0, "Vzz_axis": "along ⟨111⟩", "isotope": "67Zn", "quadrupole_coupling_size_MHz": 6.37, "highest_NQR_line_MHz": 1.91}}}, "ground_state": {"method": "r²SCAN", "program": "our DFT code", "energy_above_hull_meV_per_atom": 13, "magnetic_order": "none"}, "notes_on_the_results": {"notes": ["Among the atoms of Zn, Vzz lies along 4 different directions.", "At Zr and Ni, a coarser mesh of k-points may change the gradient by up to a quarter, or by 0.04 × 10²¹ V/m² where it is small."]}, "run_times": {"this_property": ["Our DFT code, r²SCAN single point with electric field gradients (22 atoms, 9×9×9 k-mesh): 25 s on 16 vCPUs (Intel Xeon).", "Our DFT code, r²SCAN single point with electric field gradients (22 atoms, 7×7×7 k-mesh): 44 s on 4 vCPUs (Intel Xeon).", "Together these used 9.6 vCPU-minutes."]}}